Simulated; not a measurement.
{"formula": "BeGeAsP", "space_group": "Cc", "property": "spin–orbit splittings at the band edges", "method": {"name": "r²SCAN with spin–orbit coupling", "program": "dft", "known_error": "In our tests on 11 semiconductors with no atom heavier than tellurium, r²SCAN's split-off energies were typically 5% under the measured ones (in Carrier and Wei, arXiv:cond-mat/0403409), while its gaps are usually too narrow, and its spin splittings have had only one test against measurement (Sakano et al., arXiv:1205.3005)."}, "notes": ["The bands, and so the gap, were made self-consistent with spin–orbit coupling, with no atom moved.", "Coordinates of k are in the reciprocal axes of the conventional cell."], "values": {"r²SCAN_gap_without_the_coupling_eV": 0.97, "r²SCAN_gap_with_the_coupling_eV": 0.91, "valence_top_at": "near k = (0, 0.02, 0)", "conduction_bottom_at": "near k = (0, 0, 0.45)", "valence_split_off_energy_eV": 0.19, "valence_spin_splitting_meV": 10, "valence_spin_splitting_coefficient_α_eV_Å": 0.31, "conduction_spin_splitting_meV": 6}, "structure": {"cell": {"a": 7.485, "b": 7.485, "c": 6.491, "beta": 125.17}, "sites": [["Be", "4a", 0, 0.1336, 0], ["Ge", "4a", 0.0134, 0.3802, 0.5], ["As", "4a", 0.1179, 0.1106, 0.7502], ["P", "4a", 0.1448, 0.3625, 0.2499]], "relaxed_in": "r²SCAN", "starting_structure": "a calculated one from the Open Quantum Materials Database"}, "ground_state": {"method": "r²SCAN", "program": "dft", "energy_above_hull_meV_per_atom": 3, "magnetic_order": "none"}, "notes_on_the_results": {"notes": ["Without the coupling, the valence edge at Γ has three levels within 131 meV. With it, the second pair of levels there lies 79 meV lower than the first, and the third 254 meV lower. That fits one threefold level which the crystal field has split, with a split-off energy of 192 meV, though the levels' orbitals weren't examined.", "Without the coupling, the conduction edge isn't a threefold level that lies clear of the other bands, so it gets no split-off energy.", "Spins at the valence edge: the band's two branches lie 10 meV apart. The edge lies 0.017 Å⁻¹ from Γ, where time reversal makes them meet, and 1.0 meV higher than the band there. Near Γ they part by 2αk, with a linear coefficient α of 0.31 eV Å along [0 1 0], 0.09 roughly along [0 0 1], and next to nothing at right angles to both. The spins keep mostly to one axis, roughly along [1 0 1]. Their component along it makes up 97% of their squared length, with each direction of k weighted by its splitting squared. By the same measure, Rashba's pattern makes up 54%. But the spin–orbit field that splits the branches keeps less to one axis than the spins do, since they follow it more fully along some axes than along others. The field's share, which is the largest α² over the sum of α² along α's three principal axes, is 92%, and counts as the overall share.", "Spins at the conduction edge: the band's two branches lie 6.4 meV apart. The edge lies 0.062 Å⁻¹ from the zone-boundary point k = (0, 0, 0.5), where time reversal makes them meet, and 36 meV lower than the band there. That is more than the splitting, so the edge has been moved by something else, and no linear coefficient describes it.", "The remaining notes are on the crystal's structure and ground state.", "At its size, the gap in r²SCAN is typically 20 to 40% too narrow, by our tests, and can be under half the real one."]}, "run_times": {"this_property": ["r²SCAN+SOC single point with band energies (8 atoms, 5×5×5 k-mesh, with a search for the band edges over many further k-points): 18 s on 16 vCPUs (AMD EPYC)."]}}